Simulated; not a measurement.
{"formula": "LaPt3Au9", "space_group": "C2/m", "property": "plasma frequency and Fermi velocity", "method": {"name": "r²SCAN", "program": "The DFT code and BoltzTraP2 26.3.1", "known_error": "In our tests on 28 metals, its plasma frequencies missed the measured ones by 13% in the median and were mostly too high, most of all in the magnets Fe and FeSn, at 1.7 and 2.6 times the measured."}, "notes": ["BoltzTraP2 interpolated the bands from 5325 irreducible k-points. The sums over the Fermi surface are at 300 K, without spin–orbit coupling. The plasma frequency is Drude's, unscreened. All electrons are taken to have one mean free path λ, which isn't calculated. Correlations that make electrons heavier are left out."], "values": {"plasma_frequency_eV": 4.02, "rms_fermi_velocity_1e5_m_per_s": 6.61, "resistivity_times_mean_free_path_1e-16_ohm_m2": 21.4, "lowest_plasma_frequency_eV": 3.33, "highest_plasma_frequency_eV": 4.45, "resistivity_times_mean_free_path_along_best_axis_1e-16_ohm_m2": 18.0, "resistivity_times_mean_free_path_along_worst_axis_1e-16_ohm_m2": 29.3}, "structure": {"cell": {"a": 5.689, "b": 13.029, "c": 7.101, "beta": 112.06}, "sites": [["La", "2a", 0, 0, 0], ["Pt", "2c", 0, 0, 0.5], ["Pt", "4e", 0.25, 0.25, 0], ["Au", "2d", 0, 0.5, 0.5], ["Au", "8j", 0.1084, 0.3912, 0.2162], ["Au", "8j", 0.1531, 0.1716, 0.3374]], "relaxed_in": "r²SCAN", "starting_structure": "a calculated one from the Alexandria database"}, "ground_state": {"method": "r²SCAN", "program": "dft", "energy_above_hull_meV_per_atom": 49, "magnetic_order": "none"}, "notes_on_the_results": {"notes": ["The plasma frequency is 4.45 eV at 8° from the normal to the ab plane, 4.19 along b and 3.33 at 8° from a, with a root mean square of 4.02. On their own k-mesh, these sums have 0.27 states per eV and atom at the Fermi level.", "The resistivity times λ is 18.0 × 10⁻¹⁶ Ω m² at 12° from the normal to the ab plane, 19.6 along b and 29.3 at 12° from a, with a harmonic mean of 21.4."]}, "run_times": {"this_property": ["r²SCAN single point with band energies, 17 runs (13 atoms, 240 k-points): from 27 s (bands at 114 k-points) to 82 s (bands at 664 k-points) on 16 vCPUs, summing to 17 min.", "BoltzTraP2, band interpolation and Boltzmann transport, 4 runs (13 atoms, 6 bands): from 7 s (114 irreducible k-points) to 29 s (1,993 irreducible k-points) on 4 vCPUs (AMD EPYC), summing to 55 s.", "BoltzTraP2, band interpolation and Boltzmann transport (13 atoms, 6 bands, 5,325 irreducible k-points): 72 s on 32 vCPUs (AMD EPYC).", "Together these used 5.1 vCPU-hours."]}}